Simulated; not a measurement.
{"formula": "CaCuO2", "space_group": "Cmmm", "property": "altermagnetism and spin splitting", "method": {"name": "r²SCAN+U (U = 3 eV on Cu)", "program": "dft", "known_error": "Its classing of a given order agreed with a second analysis for all 137 antiferromagnets in our tests, so it is as sure as the calculated order and structure."}, "notes": ["The remaining notes are on the crystal's structure and ground state.", "In our tests on ten oxides and oxychlorides of divalent Cu, the gap in r²SCAN with a U missed measured ones by 0.4 eV on average, and was from 1.0 too narrow to 0.4 too wide.", "r²SCAN+U can choose the wrong magnetic order, or give one to a crystal that really has none."], "caution": "The crystal's structure or ground state is in some doubt; see the notes after the results.", "values": {"is_altermagnet": false, "largest_spin_moment_within_a_sphere_μB": 0.59}, "measured": ["Measured on CaCuO2 (P4/mmm): ordered moment 0.51 μB (for Cu)."], "structure": {"cell": {"a": 6.582, "b": 9.274, "c": 3.133}, "sites": [["Ca", "4e", 0.25, 0.25, 0], ["Cu", "2c", 0.5, 0, 0.5], ["Cu", "2d", 0, 0, 0.5], ["O", "4g", 0.1955, 0, 0], ["O", "4j", 0, 0.2983, 0.5]], "relaxed_in": "r²SCAN+U (U = 3 eV on Cu)", "starting_structure": "a calculated one from the Materials Project"}, "ground_state": {"method": "r²SCAN+U", "program": "dft", "energy_above_hull_meV_per_atom": 89, "magnetic_order": "antiferromagnetic"}, "notes_on_the_results": {"notes": ["In the calculated order, spins are opposed in all of the Cu1–Cu1 pairs at 3.13 Å and in all of the Cu2–Cu2 pairs at 3.13 Å. An element's sites are numbered as they come in the structure. The real crystal's pattern can be another.", "It isn't an altermagnet, since a translation takes one spin's atoms to the other's, which makes the two spins' bands the same at every k-point. None of the orders that were searched is one.", "The remaining notes are on the crystal's structure and ground state.", "Another structure of this formula, one from the Materials Project in space group P4/mmm, lies 76 meV per atom below the crystal."]}}